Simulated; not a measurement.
{"formula": "Ti6Ru5Ga", "space_group": "Immm", "property": "Mössbauer parameters", "of": {"nucleus": "99Ru"}, "method": {"name": "r²SCAN", "program": "dft", "known_error": "In our tests its isomer shifts missed 11 measured ones by 0.06 mm/s on average, of a range of 1.9."}, "notes": ["The parameters are for atoms at rest. Velocities are for the γ ray of 89.4 keV. The coupling is eQVzz, for the excited level's tabulated quadrupole moment Q of +231 mb (Stone, IAEA, INDC(NDS)-0833, 2021). A site's number counts its element's sites in the structure's order.", "The isomer shift is against Ru metal, from the density at the nucleus by a straight line that is fitted to the measured shifts of 11 sites. Four of those are complex ions, which we calculated in salts of our own choice. We haven't compared this nucleus's calculated couplings with measured ones."], "values": {"sites": {"Ru1": {"isomer_shift_mm_per_s": 0.08, "quadrupole_coupling_mm_per_s": 0.27, "Vzz_1e21_V_per_m2": 3.5, "asymmetry": 0.44, "Vzz_axis": "along b"}, "Ru2": {"isomer_shift_mm_per_s": 0.02, "quadrupole_coupling_mm_per_s": -0.01, "Vzz_1e21_V_per_m2": -0.08, "asymmetry": 0.39, "Vzz_axis": "along b"}, "Ru3": {"isomer_shift_mm_per_s": 0.07, "quadrupole_coupling_mm_per_s": -0.06, "Vzz_1e21_V_per_m2": -0.81, "asymmetry": 0.14, "Vzz_axis": "along b"}}, "mean_isomer_shift_mm_per_s": 0.05}, "structure": {"cell": {"a": 4.342, "b": 6.185, "c": 13.047}, "sites": [["Ti", "4g", 0, 0.2428, 0], ["Ti", "8l", 0, 0.2523, 0.331], ["Ru", "2b", 0, 0.5, 0.5], ["Ru", "4i", 0, 0, 0.1677], ["Ru", "4j", 0.5, 0, 0.3357], ["Ga", "2c", 0.5, 0.5, 0]], "relaxed_in": "r²SCAN", "starting_structure": "a calculated one from the Alexandria database"}, "ground_state": {"method": "r²SCAN", "program": "dft", "energy_above_hull_meV_per_atom": 49, "magnetic_order": "none"}, "notes_on_the_results": {"notes": ["By Löwdin's projections, Ru1's d orbitals hold 7.38 electrons, and dxy + dx²−y² − (dxz + dyz)/2 − dz² is +0.06, with z along the axis of Vzz; Ru2's d orbitals hold 7.42 electrons, and dxy + dx²−y² − (dxz + dyz)/2 − dz² is −0.01, with z along the axis of Vzz; Ru3's d orbitals hold 7.38 electrons, and dxy + dx²−y² − (dxz + dyz)/2 − dz² is −0.03, with z along the axis of Vzz. These counts move charge from anions to cations, so they compare only between sites with like neighbours, and to about 0.03 electron. A positive imbalance makes Vzz more positive, but uneven p orbitals, which aren't counted, often outweigh it."]}, "run_times": {"this_property": ["r²SCAN single point with electric field gradients (12 atoms, 1,125 k-points): 15 s on 16 vCPUs (AMD EPYC).", "r²SCAN single point with electric field gradients (12 atoms, 480 k-points): 35 s on 4 vCPUs (AMD EPYC).", "r²SCAN single point (12 atoms, 480 k-points): 48 s on 4 vCPUs (AMD EPYC).", "Together these used 9.5 vCPU-minutes."]}}